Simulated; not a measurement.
{"material": "I4₁/amd ZrSiO₄(110) on Fm-3m TiC(100)", "what": "A dielectric film's permittivity, and the inverse capacitance of its ideal interface, calculated in r²SCAN+rVV10", "check_against_measurements": "The interface capacitance from this method failed its check against measurements, so it is only an ideal, abrupt interface's and shouldn't be taken for a real device's. On six measured capacitors it did worse than guessing, being about 60 m²/F too low for two of amorphous Al₂O₃, for which sapphire stood in, and from 7 too low to 9 too high for the others. The permittivities were far better than guessing, but also missed the bars that were set beforehand: the static one through a few crystals with soft modes, and the electronic one narrowly.", "cell": {"method": "Both lattices are from r²SCAN+rVV10 in VASP, and the electrode is strained to fit the film. This is the pair's smallest fit, whose faces needn't be those that would grow. The learned potential PET-MAD, with D3's dispersion, relaxed 32 placings and chose the endings and how the two lie. r²SCAN+rVV10 in our DFT code then relaxed the stack to 0.01 eV/Å, within any symmetry that it nearly had, and with the electrode's last 3 Å held where that potential left it. The DFT runs have no spin. It wasn't searched for unstable modes, and nothing tests whether the two would react.", "film": {"bulk_lattice_lengths_A": [6.605, 6.605, 5.99], "atoms": 120, "thickness_between_outer_atoms_A": 22.8, "plane_at_the_interface_before_relaxing": "4 O"}, "electrode": {"bulk_lattice_lengths_A": [4.326, 4.326, 4.326], "atoms": 60, "thickness_between_outer_atoms_A": 8.9, "plane_at_the_interface_before_relaxing": "6 Ti and 6 C", "strain_in_the_plane": "+1.8% and −2.1%"}, "shortest_distance_across": "2.15 Å, from the electrode's Ti to the film's O"}, "definitions": "The permittivity is along the film's normal. For a film of thickness t, 1/C per area is t/(ε ε₀) plus this one interface's inverse capacitance, and a capacitor's other interface adds its own. t counts from where the film would begin if all its atoms had the density of its middle, and each Å by which that plane is moved into the film adds 11.29/ε m²/F. A negative value only means that the film acts thinner than t. The added oxide thickness is the same quantity in Å of SiO₂. The electrode's imperfect screening is included. A small part of that, the Fermi level's rise within its bands, was worked out from its levels outside the program. Here t counts from 1.46 Å above the electrode's highest atom. Our DFT code's own output counts t from the input's dielectric_boundary, midway between the two sides, and lacks that small part, so it prints another value.", "with_relaxed_ions": {"method": "r²SCAN+rVV10, on 5×3 k-points with 0.15 eV of Gaussian smearing. A charged sheet over the film draws in 3×10¹² electrons per cm², and the values come from a straight line through the potential's change in the film. The ions relax in its field, at 0 K, with the film free along its normal and in shear but clamped in its plane. Constant forces cancel those that the first relaxation left.", "program": "Our DFT code (PAW, 500 eV)", "known_error": "The permittivity was a median of 4% from measurements at room temperature, on 39 crystals, but four of the five measured above 30 came out 18 to 110% too high. The inverse capacitance failed its check, and in trials on about 40 stacks a thicker film, a tighter relaxation or an electrode's finer k-mesh moved it by up to 0.8 m²/F, but for one that then fell into another structure.", "errors_from_the_lines_bend_and_any_leak_alone": {"permittivity": 0.02, "inverse_capacitance_m2_per_F": 0.02}, "static_permittivity": 12.4, "inverse_interface_capacitance_m2_per_F": 1.3, "added_oxide_thickness_A": 0.4}, "with_frozen_ions": {"method": "r²SCAN+rVV10, on 5×3 k-points with 0.15 eV of Gaussian smearing. A charged sheet over the film draws in 3×10¹² electrons per cm², and the values come from a straight line through the potential's change in the film. The ions are frozen.", "program": "Our DFT code (PAW, 500 eV)", "known_error": "The permittivity was 5% too high on average, against 36 measured crystals. This inverse capacitance wasn't compared with measurements. A k-mesh twice as fine moved it by up to 0.3 m²/F on ten electrodes. VASP repeated it within 0.5 on five of the six stacks that had a value in both codes.", "errors_from_the_lines_bend_and_any_leak_alone": {"permittivity": 0.0009, "inverse_capacitance_m2_per_F": 0.009}, "electronic_permittivity": 3.83, "inverse_interface_capacitance_m2_per_F": 2.3, "added_oxide_thickness_A": 0.8}, "bulk_crystal": {"method": "The dielectric response of the film's bulk crystal in r²SCAN+rVV10, along the film's normal, at 0 K and in a fixed cell", "program": "our DFT code", "known_error": "Against measurements, the electronic value was 5% too high on average (41 crystals). The static one was a median of 5% off (43), but up to 60% too high where a mode is soft, and over three times too high in rutile.", "pressure_at_this_lattice_GPa": -0.2, "static_permittivity": 12.5, "electronic_permittivity": 3.83}, "structure": {"about": "As relaxed above. The first 120 atoms are the film's.", "cell_in_the_plane_A": [[3.233, 5.042], [-7.864, 5.042]], "symbols": "O O Zr Si O O O O Zr Si O O O O Zr Si O O O O Zr Si O O O O Zr Si O O O O Zr Si O O O O Zr Si O O O O Zr Si O O O O Zr Si O O O O Zr Si O O O O Zr Si O O O O Zr Si O O O O Zr Si O O O O Zr Si O O O O Zr Si O O O O Zr Si O O O O Zr Si O O O O Zr Si O O O O Zr Si O O O O Zr Si O O Ti C Ti C Ti C Ti C Ti C Ti C Ti C Ti C Ti C Ti C Ti C Ti C Ti C Ti C Ti C Ti C Ti C Ti C Ti C Ti C Ti C Ti C Ti C Ti C Ti C Ti C Ti C Ti C Ti C Ti C", "positions_A": "0.27 3.61 39.45; -4.90 6.47 39.45; -1.16 2.52 38.43; 0.46 5.04 38.66; -0.89 4.74 37.72; -3.74 5.34 37.72; -4.92 7.99 37.02; 0.29 2.10 37.02; -2.32 5.04 36.20; 1.62 2.52 36.17; 1.47 3.88 35.32; -6.11 6.20 35.32; -3.33 6.20 34.72; -1.30 3.89 34.72; 0.46 5.04 33.85; -1.16 2.52 33.86; -4.78 7.13 32.99; 0.14 2.96 32.99; -6.56 5.48 32.38; 1.93 4.60 32.38; 1.62 2.52 31.52; -2.32 5.04 31.52; -0.15 1.37 30.66; -4.49 8.72 30.66; 0.60 3.68 30.05; -5.23 6.41 30.05; -1.16 2.52 29.18; 0.46 5.04 29.18; -0.85 4.60 28.32; -3.78 5.48 28.32; -4.94 8.00 27.72; 0.31 2.08 27.72; -2.32 5.04 26.84; 1.62 2.52 26.86; 1.47 3.89 26.00; -6.10 6.20 26.00; -3.33 6.20 25.38; -1.30 3.88 25.38; -5.10 5.05 24.52; -1.15 2.52 24.52; -4.79 7.13 23.66; 0.15 2.96 23.66; -6.57 5.48 23.03; 1.93 4.60 23.03; 1.62 2.52 22.16; -2.32 5.04 22.20; -0.15 1.37 21.31; -4.48 8.71 21.31; 0.59 3.71 20.73; -5.22 6.38 20.73; -1.19 2.55 19.85; 0.42 5.05 19.84; -0.90 4.60 19.02; -3.73 5.48 19.02; -4.91 7.89 18.43; 0.28 2.19 18.43; -4.63 10.08 17.61; 1.62 2.52 17.54; 1.78 3.89 16.68; -6.41 6.19 16.68; -5.28 3.61 39.45; 0.64 6.47 39.45; -3.47 7.56 38.43; -5.09 5.04 38.66; -6.44 4.74 37.72; 1.80 5.34 37.72; -2.61 2.94 37.02; -2.02 7.14 37.02; 0.00 0.00 36.20; -0.70 7.56 36.17; -4.08 3.88 35.32; -0.56 6.20 35.32; -1.02 1.15 34.72; -3.61 8.93 34.72; -5.09 5.04 33.85; -3.47 7.56 33.86; -2.46 2.08 32.99; -2.17 8.00 32.99; -1.01 5.48 32.38; -3.62 4.60 32.38; -0.70 7.56 31.52; -4.63 10.08 31.52; -2.46 6.41 30.66; -2.17 3.67 30.66; -4.94 3.67 30.05; 0.31 6.41 30.05; -3.47 7.56 29.18; -5.09 5.04 29.18; -6.39 4.60 28.32; 1.76 5.48 28.32; -2.63 2.96 27.71; -2.00 7.12 27.71; -4.63 10.08 26.86; -0.70 7.56 26.84; -4.08 3.89 25.98; -0.55 6.19 25.98; -1.01 1.15 25.38; -3.62 8.93 25.38; 0.47 5.04 24.52; -3.48 7.57 24.52; -2.45 2.08 23.65; -2.18 8.00 23.65; -1.01 5.48 23.05; -3.63 4.60 23.05; -0.70 7.56 22.20; -4.63 10.08 22.16; -2.45 6.41 21.34; -2.18 3.68 21.34; -4.91 3.64 20.67; 0.28 6.44 20.67; -3.44 7.53 19.85; -5.06 5.03 19.84; -6.38 4.60 18.99; 1.75 5.48 18.99; -2.55 2.94 18.22; -2.08 7.15 18.22; -2.32 5.04 17.48; -0.70 7.56 17.40; -4.13 4.04 16.80; -0.50 6.04 16.80; -5.44 8.82 6.10; -3.32 9.24 6.00; -3.32 9.24 8.19; -5.44 8.82 8.17; 2.43 3.78 10.34; -3.32 9.24 10.34; -6.56 4.22 12.49; 2.41 3.79 12.50; 2.42 3.78 14.63; -3.35 9.21 14.73; -2.82 7.14 6.10; -0.70 7.56 6.00; -0.70 7.56 8.19; -2.82 7.14 8.17; -2.82 7.15 10.34; -0.70 7.56 10.32; -0.70 7.56 12.49; -2.82 7.13 12.51; -2.86 7.15 14.55; -0.70 7.56 14.57; -0.20 5.46 6.10; 1.92 5.88 6.00; 1.92 5.88 8.19; -0.20 5.46 8.17; -0.20 5.47 10.35; 1.92 5.89 10.34; 1.93 5.87 12.49; -0.20 5.46 12.52; -0.22 5.51 14.72; -1.28 0.88 14.73; -7.06 6.30 6.10; -4.94 6.72 6.00; -4.94 6.72 8.19; -7.06 6.30 8.17; 0.81 1.26 10.34; -4.94 6.72 10.33; -4.94 6.70 12.49; -7.05 6.29 12.50; -7.05 6.30 14.63; -4.89 6.74 14.62; -4.44 4.62 6.10; -2.32 5.04 6.00; -2.32 5.04 8.19; -4.44 4.62 8.17; -4.43 4.62 10.35; -2.32 5.04 10.35; -2.32 5.04 12.47; -4.43 4.62 12.52; -4.42 4.58 14.72; -2.32 5.04 14.88; -1.81 2.94 6.10; 0.30 3.36 6.00; 0.30 3.36 8.19; -1.81 2.94 8.17; -1.81 2.94 10.34; 0.30 3.36 10.33; 0.31 3.38 12.49; -1.81 2.95 12.51; -1.77 2.93 14.55; 0.26 3.34 14.62"}, "run_times": ["structure search with the learned potential PET-MAD and D3 (180 atoms): 605 s on 16 vCPUs (AMD EPYC).", "r²SCAN+rVV10 relaxation of the stack in our DFT code (180 atoms): 350 s on 16 vCPUs (AMD EPYC).", "r²SCAN+rVV10 gating of the stack with frozen ions in our DFT code (180 atoms): 581 s on 16 vCPUs (AMD EPYC).", "r²SCAN+rVV10 gating of the stack with relaxed ions in our DFT code (180 atoms): 1,073 s on 32 vCPUs (AMD EPYC).", "r²SCAN+rVV10 dielectric response of the bulk crystal in our DFT code (12 atoms): 70 s on 16 vCPUs (Intel Xeon)."]}